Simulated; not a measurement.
{"formula": "ThMn12", "space_group": "I-4m2", "property": "orbital make-up of the electronic states", "method": {"name": "r²SCAN, with Löwdin's projections of the states", "program": "our DFT code", "known_error": "In our tests on 61 crystals, our DFT code and VASP agreed within 0.05 eV on a centre and 1 point on a share nine times in ten, but another choice of orbitals often changes a share by 10 to 60% of itself, and typically moves a centre by 0.1 eV, or by 0.3 for an early metal's d and 0.7 for a metal's p."}, "notes": ["Our DFT code projects the states on free atoms' orbitals, made orthogonal by Löwdin's method, and our own script averages over energy, so counts and shares are approximate.", "A shell's centre is the mean energy of the middle 80% of its filled states, over all its element's atoms, and its marks are the means around their 10% and 90% points. Its count includes its share of the bonds, so a formally empty shell has one too.", "Energies are from the Fermi level, and states are counted down to −12 eV, or −17 for Th 6d. A shell may have gaps between its marks, so its centre is a mean and needn't be a level. Weight in a distant band can pull a mark far out, and the centre too.", "Densities of states are of both spins, and are converged to about 5%, except beside narrow peaks and in dips. Those at the Fermi level are averaged over about 0.1 eV, so beside a steep edge they take in its tail.", "The rest of the states lies in shells that aren't named, such as most elements' outer s, or in no orbital, as between the atoms. Most metals' empty p shells aren't projected on, so their neighbours' counts and shares take in part of that weight.", "The d shell of Th is wide enough to take in part of the neighbours' states, so its weight in the filled states and at the Fermi level can be too high.", "The f shell of Th is empty in the free atom, so its count is mixed in from other states, and its weight in the filled states and at the Fermi level depends much on the projection.", "These states are calculated without spin–orbit coupling, which would split Th 5f and Th 6d.", "The remaining notes are on the crystal's structure and ground state.", "A non-collinear magnetic order, of which none was calculated, may be lower.", "r²SCAN can give a metal moments that are too large, or that the real one lacks, and can choose the wrong order.", "r²SCAN's large moments on Mn made several metals' volumes over 5% too large in our tests."], "caution": "The crystal's structure or ground state is in some doubt; see the notes after the results.", "structure": {"cell": {"a": 9.111, "c": 5.092}, "sites": [["Th", "2a", 0, 0, 0], ["Mn", "8h", 0.2464, 0.7464, 0.25], ["Mn", "8i", 0.2298, 0, 0.529], ["Mn", "8i", 0.3528, 0, 0.0407]], "relaxed_in": "r²SCAN", "starting_structure": "a calculated one from the Materials Project"}, "values": {"filled_shells": {"Th 6d": {"electrons_per_atom": 3.6, "centre_eV": -2.2, "lower_mark_eV": -4.8, "upper_mark_eV": -0.3}, "Th 5f": {"electrons_per_atom": 0.5, "centre_eV": -1.65, "lower_mark_eV": -4.0, "upper_mark_eV": -0.2}, "Mn 3d": {"electrons_per_atom": 5.6, "centre_eV": -3.27, "lower_mark_eV": -4.4, "upper_mark_eV": -1.2}}, "states_at_the_fermi_level_per_eV_per_atom": 0.68, "mean_states_per_eV_per_atom_in_ranges_from_the_fermi_level": {"−1.5 to 0 eV": 0.72, "−0.3 to 0 eV": 0.74, "0 to 0.3 eV": 0.5, "0 to 1.5 eV": 1.23}, "shares_at_the_fermi_level_percent": {"Mn 3d": 60, "Th 6d": 20, "Th 5f": 2, "the rest": 18}, "states_at_the_fermi_level_per_eV_per_atom_of_its_element": {"Th 6d": 1.75, "Th 5f": 0.21, "Mn 3d": 0.44}}, "ground_state": {"method": "r²SCAN", "program": "our DFT code", "energy_above_hull_meV_per_atom": 19, "magnetic_order": "antiferromagnetic", "kind_of_order_is_decided_in_this_method": false}, "notes_on_the_results": {"notes": ["Within 1.5 eV of the Fermi level the density of states, per eV and atom and averaged over about 0.1 eV, is highest (2.21) at +0.70 eV. Within 1.5 eV of the Fermi level it is lowest (0.32) at +0.30 eV.", "The remaining notes are on the crystal's structure and ground state.", "The crystal's relaxation began in space group I4/mmm with 13 atoms in the primitive cell, and didn't keep that symmetry.", "The magnetic order is undecided, since the lowest states are too close to rank with confidence.", "Against the structure on which the magnetic orders were first compared, the lowest one's relaxation strains the crystal by up to 1.4% and shifts atoms by up to 0.21 Å."]}, "run_times": {"this_property": ["Our DFT code, r²SCAN single point with density of states (26 atoms, 112 k-points, 832-point k-mesh for the density of states, spin-polarised): 3.5 min on 16 vCPUs (AMD EPYC)."]}}